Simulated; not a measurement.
{"formula": "Ba2Ir3Al9", "space_group": "Cmcm", "property": "electric field gradients and quadrupole couplings", "method": {"name": "r²SCAN", "program": "dft", "known_error": "These runs use's own PAW data, which differ from the ground state's."}, "notes": ["The gradients are for atoms at rest. Vzz is the tensor's principal value of largest size. A coupling is the size of eQVzz/h, for the isotope's tabulated quadrupole moment Q (Stone, IAEA, INDC(NDS)-0833, 2021). A site's number counts its element's sites in the structure's order.", "Spin–orbit coupling is left out, which can move the gradients at and beside Ir. In our tests it moved some heavy elements' by next to nothing, and Bi's in Bi₂Se₃ by over half."], "caution": "Some of these results are doubtful; see the notes after them.", "structure": {"cell": {"a": 13.25, "b": 7.878, "c": 9.974}, "sites": [["Ba", "8g", 0.1464, 0.1868, 0.25], ["Ir", "4a", 0, 0, 0], ["Ir", "8e", 0.3337, 0, 0], ["Al", "4c", 0, 0.8698, 0.25], ["Al", "8f", 0, 0.3335, 0.5142], ["Al", "8g", 0.1162, 0.5873, 0.25], ["Al", "16h", 0.1703, 0.1606, 0.5676]], "relaxed_in": "r²SCAN", "starting_structure": "a guess, made by putting other elements into another crystal's structure, and relaxing or resizing it with learned potentials"}, "values": {"sites": {"Ba": {"Vzz_1e21_V_per_m2": 13.9, "asymmetry": 0.26, "isotope": "137Ba", "quadrupole_coupling_size_MHz": 79.6, "highest_NQR_line_MHz": 40.2}, "Ir1": {"Vzz_1e21_V_per_m2": -2.81, "asymmetry": 0.65, "Vzz_axis": "along a", "isotope": "191Ir", "quadrupole_coupling_size_MHz": 55.5, "highest_NQR_line_MHz": 29.6}, "Ir2": {"Vzz_1e21_V_per_m2": 6.49, "asymmetry": 0.38, "Vzz_axis": "at 66° to its shortest bond (to Al)", "isotope": "191Ir", "quadrupole_coupling_size_MHz": 128, "highest_NQR_line_MHz": 65.5}, "Al1": {"Vzz_1e21_V_per_m2": 2.53, "asymmetry": 0.36, "isotope": "27Al", "quadrupole_coupling_size_MHz": 8.97, "highest_NQR_line_MHz": 2.62}, "Al2": {"Vzz_1e21_V_per_m2": 5.1, "asymmetry": 0.24, "isotope": "27Al", "quadrupole_coupling_size_MHz": 18.1, "highest_NQR_line_MHz": 5.37}, "Al3": {"Vzz_1e21_V_per_m2": -2.67, "asymmetry": 0.99, "isotope": "27Al", "quadrupole_coupling_size_MHz": 9.48, "highest_NQR_line_MHz": 2.51}, "Al4": {"Vzz_1e21_V_per_m2": 2.86, "asymmetry": 0.42, "isotope": "27Al", "quadrupole_coupling_size_MHz": 10.2, "highest_NQR_line_MHz": 2.95}}}, "ground_state": {"method": "r²SCAN", "program": "dft", "energy_above_hull_meV_per_atom": 48, "magnetic_order": "none"}, "notes_on_the_results": {"notes": ["At Ir1, a coarser mesh of k-points changes the gradient by 11%.", "At Ir2, a coarser mesh of k-points changes the gradient by 5%.", "By Löwdin's projections in the DFT code, Ir1's d orbitals hold 8.14 electrons, and dxy + dx²−y² − (dxz + dyz)/2 − dz² is −0.02, with z along the axis of Vzz; Ir2's d orbitals hold 8.14 electrons, and dxy + dx²−y² − (dxz + dyz)/2 − dz² is +0.06, with z along the axis of Vzz. These counts move charge from anions to cations, so they compare only between sites with like neighbours, and to about 0.03 electron. A positive imbalance makes Vzz more positive, but uneven p orbitals, which aren't counted, often outweigh it.", "The gradient at Ir1 and Ir2 is less sure than the known error says.", "At Ba, Al1, Al2, Al3 and Al4, a coarser mesh of k-points may change the gradient by up to a quarter, or by 0.04 × 10²¹ V/m² where it is small.", "Where the asymmetry is near 1, Vzz's sign and axis say little."]}, "run_times": {"this_property": ["r²SCAN single point with electric field gradients (28 atoms, 192 k-points): 1.9 min on 4 vCPUs (Intel Xeon).", "r²SCAN single point with electric field gradients on a coarser k-mesh as a check (28 atoms, 128 k-points): 80 s on 4 vCPUs (Intel Xeon).", "r²SCAN single point (28 atoms, 180 k-points): 26 s on 16 vCPUs (Intel Xeon).", "Together these used 20 vCPU-minutes."]}}